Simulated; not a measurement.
{"property": "formation energy and charge levels of a defect in a 2D semiconductor or insulator", "host": "monolayer h-BN (honeycomb)", "formula": "BN", "defect": "an adatom of Ir", "symbol": "Ir_ad", "series": ["Adatoms on monolayer h-BN, with what is put in changing", "Monolayers with Ir as an adatom, with the host changing"], "method": "Plane-wave PAW DFT in our DFT code, on a free-standing monolayer that repeats only in its plane, with no symmetry and no vibrations. r²SCAN+rVV10 made 98 rough relaxations in a cell of 50 sites at one k-point, from different sites, remade bonds, random moves and net spins, and from the lowest neutral shapes among 120 relaxations in a learned potential. The search had no starts from the learned potential PET-MAD. In 3,051 other cases its starts gave a neutral form over 0.1 eV (4% of a typical gap) below the other first starts' in 1.0%, and such a form of another defect in 2.4%. That test covered only neutral states. r²SCAN+rVV10 relaxed the lowest few at each charge in the main cell of 162 sites at Γ, and HSE06, which has no dispersion here, relaxed the lowest few of those, and each charge's shape at the next. r²SCAN+rVV10 also tried HSE06's lowest. rev-vdW-DF2 relaxed only r²SCAN+rVV10's lowest, or failing that HSE06's. Each of these three functionals has its own lattice, which is held. Forces were brought under 0.025 eV/Å. The charges from −2 to +2 were tried. The screened hybrid is a single point on HSE06's structure. It is r²SCAN with a share of exact exchange that follows the sheet's calculated screening, from 18% at short range to 100% at long range. Spin–orbit coupling is only in the values that name it, which are single points with any moment along the normal. Each listed charge's lowest state in the main cell was tested by our DFT code's search for lower electronic states. A charged cell is corrected to a lone defect by our own form of the dielectric-slab correction (after Komsa and others, Phys. Rev. X 4, 031044), with r²SCAN+rVV10's static polarisabilities and the far atoms' potentials.", "lab_check_and_known_error": "This kind missed its lab check for levels, sites and ionisation energies, and passed it for the type of doping. The levels were measured by tunnelling in Mo and W dichalcogenides on substrates, while these sheets are free, and are themselves uncertain by 0.1 to 0.35 eV. With spin–orbit shifts added, HSE06's one-electron levels missed 21 measured depths by 0.30 eV on average (14% of the gap, against a mark of 10%), mostly by being shallower, and ordered 87% of clearly different pairs rightly. Its charge transition levels missed 12 by 0.29 eV (15%), the screened hybrid's by 0.27 (14%), and both ordered only 55% rightly. HSE06 had the measured type of doping in 24 of 26 cases, and the site, shape or spin in 10 of 14, some of them measured on thicker crystals, and two hosts' ionisation energies missed by 3% on average. Before doubtful measurements were set aside those were 25 of 29, 10 of 15 and, for three hosts, 6%. No formation energy was checked against a measurement. In r²SCAN+rVV10, and mostly in Mo and W dichalcogenides, a cell about twice as large moved formation energies and levels by 0.02 eV on average (under 1% of the mean energy or gap), though a shallow carrier's can move by 0.2. In that functional VASP repeated 49 formation energies to 0.02 eV on average (0.7% of their mean size), and 99 levels to under 0.01 eV (0.3% of the gap). In 59 cases from across this kind, a search with three times the starts found an HSE06 state that was over 0.1 eV lower (4% of a typical gap) at 10 of 195 charges, by up to 0.85 eV, though at none in a Mo or W dichalcogenide.", "definitions": "A defect counts as named while its guests stay near their sites and no other atom leaves its own by most of a bond. Other defects of the same atoms, such as swaps, weren't searched in full. Charge transition levels are thermodynamic, between the lowest shapes and spins found at each charge, and include the weakly screened energy of charging a sheet in vacuum. Of the band gaps, only the screened hybrid's and G₀W₀'s have that energy too, so a level just beyond another method's edge (a negative depth) can be inside a free sheet's gap. The screened hybrid's depths can be a few tenths of an eV too large, as its gap is mostly wider than G₀W₀'s and lacks spin–orbit coupling. A substrate or a dielectric would narrow the gap, and make donors and acceptors shallower. A carrier spreads over the cell if its mean weight on the outer half of the atoms is over 60% of that on all. A charge that is only such a carrier isn't counted, and a method that doesn't hold a charge has no value for its levels. A defect that is positive at mid-gap acts as a donor, and one that is negative as an acceptor, while a neutral one may still be a deep trap. There two charges are given where a level lies within 0.1 eV, and a neutral defect's spread carrier counts as given up. The screening length is 2π times the in-plane polarisability. One-electron levels are Kohn–Sham eigenvalues above that method's valence band, aligned by the far atoms with no charge correction. They're among the ten bands on either side of the last filled one, less those that spread over the cell. Without spin or spin–orbit coupling each holds two electrons. HSE06's solid reservoirs have r²SCAN+rVV10's cells, which are scaled to its own minimum unless they hold layers, chains or molecules. In a limit that is rich in one of the host's elements, the monolayer sets the other's, and no further compound is considered. A method in which the monolayer is unstable against its elements has no such limits. Heights count from the bent sheet, and nearest atoms are in Å from the defect's middle, with z along the normal. Moments are Hirshfeld's. A small v is a vacancy.", "notes": ["The bottom of this sheet's conduction band is a weakly bound state near the vacuum level, so depths from it are less sure.", "HSE06 suits metals poorly, so its formation energies that rest on metallic Ir are less sure, though the levels don't rest on that. In HSE06, r²SCAN+rVV10 and rev-vdW-DF2 that metal has a cohesion of about 6.4, 7.6 and 7.7 eV an atom.", "Ir_ad(0) is counted, in r²SCAN+rVV10 and the runs that start from it, with a net spin of 3 μB and another shape. There: One Ir lies 1.94 Å from the sheet's middle plane, in a hollow, with 3 B at 2.41 Å and 3 N at 2.46 Å.", "At the charge +2, HSE06 didn't hold a further hole at the defect.", "At the charge -2, HSE06 didn't hold a further electron at the defect."], "host_values": {"lattice_constants_Å": {"HSE06": [2.495], "r²SCAN+rVV10": [2.499], "rev-vdW-DF2": [2.509]}, "bonds_in_HSE06_Å": {"B–N": [1.44]}, "band_gap_eV": {"HSE06": 5.67, "screened hybrid": 7.72, "r²SCAN+rVV10": 5.21, "rev-vdW-DF2": 4.36, "r²SCAN+rVV10 with spin–orbit coupling": 5.21, "G₀W₀ from r²SCAN, on HSE06's structure": 7.34}, "valence_band_from_the_vacuum_eV": {"HSE06": -6.57, "screened hybrid": -7.85, "r²SCAN+rVV10": -6.04, "rev-vdW-DF2": -5.97, "r²SCAN+rVV10 with spin–orbit coupling": -6.04}, "static_screening_length_in_r²SCAN+rVV10_Å": 8.6, "formation_energy_eV_per_formula_unit": {"HSE06": -2.67, "r²SCAN+rVV10": -2.69, "rev-vdW-DF2": -2.55}}, "formation_energy_when_neutral_eV": {"caution": "Some of these results are doubtful; see the notes after them.", "from fcc Ir": {"HSE06": 5.85, "r²SCAN+rVV10": 6.5, "rev-vdW-DF2": 6.68}, "notes_on_the_results": {"caution": ["At the charge 0, r²SCAN+rVV10 has another shape or spin than HSE06, and rev-vdW-DF2 starts from that."]}}, "energy_released_as_the_free_neutral_atom_joins_the_sheet_eV": {"HSE06": 0.59, "r²SCAN+rVV10": 1.07, "rev-vdW-DF2": 1.02}, "charge_with_the_Fermi_level_at_mid_gap": {"HSE06": "0", "screened hybrid": "0", "r²SCAN+rVV10": "0", "rev-vdW-DF2": "0 or -1"}, "charges_stable_within_the_gap": {"HSE06": [1, 0, -1], "screened hybrid": [1, 0, -1]}, "charge_transition_levels": [{"transition": "(+1/0)", "caution": "Some of these results are doubtful; see the notes after them.", "from_the_vacuum_eV": {"HSE06": -5.75, "screened hybrid": -5.78, "r²SCAN+rVV10": -5.81, "rev-vdW-DF2": -5.76, "r²SCAN+rVV10 with spin–orbit coupling": -5.79}, "above_the_valence_band_eV": {"HSE06": 0.82, "screened hybrid": 2.07, "r²SCAN+rVV10": 0.23, "rev-vdW-DF2": 0.21, "r²SCAN+rVV10 with spin–orbit coupling": 0.25}, "below_the_conduction_band_eV": {"HSE06": 4.85, "screened hybrid": 5.65, "r²SCAN+rVV10": 4.97, "rev-vdW-DF2": 4.15, "r²SCAN+rVV10 with spin–orbit coupling": 4.96}, "notes_on_the_results": {"caution": ["At the charge 0, r²SCAN+rVV10 has another shape or spin than HSE06, and rev-vdW-DF2 starts from that."]}}, {"transition": "(0/-1)", "caution": "Some of these results are doubtful; see the notes after them.", "from_the_vacuum_eV": {"HSE06": -2.83, "screened hybrid": -2.78, "r²SCAN+rVV10": -2.95, "rev-vdW-DF2": -3.72, "r²SCAN+rVV10 with spin–orbit coupling": -2.88}, "above_the_valence_band_eV": {"HSE06": 3.74, "screened hybrid": 5.07, "r²SCAN+rVV10": 3.09, "rev-vdW-DF2": 2.25, "r²SCAN+rVV10 with spin–orbit coupling": 3.16}, "below_the_conduction_band_eV": {"HSE06": 1.93, "screened hybrid": 2.65, "r²SCAN+rVV10": 2.12, "rev-vdW-DF2": 2.11, "r²SCAN+rVV10 with spin–orbit coupling": 2.05}, "notes_on_the_results": {"caution": ["At the charge 0, r²SCAN+rVV10 has another shape or spin than HSE06, and rev-vdW-DF2 starts from that."]}}], "agreement_of_the_methods": "HSE06, r²SCAN+rVV10 and rev-vdW-DF2 agree on the sign of the formation energy from the elements, and span 0.83 eV, or 12% of the largest. HSE06, screened hybrid, r²SCAN+rVV10 and rev-vdW-DF2 agree on its charge at mid-gap, though a level lies close to there. From the vacuum, the 4 functionals' (+1/0) levels span 0.06 eV, or 1% of HSE06's gap. From the vacuum, the 4 functionals' (0/-1) levels span 0.94 eV, or 17% of HSE06's gap.", "states": [{"charge": 1, "method": "HSE06", "net_spin_μB": 2, "structure": "One Ir lies 1.83 Å from the sheet's middle plane, in a hollow, with 3 N at 2.31 Å and 3 B at 2.37 Å.", "largest_moments_μB": ["Ir 1.69", "N 0.07", "N 0.07", "N 0.07"], "Bader_charges_e": ["Ir +0.52"], "one_electron_levels_in_the_gap_eV": {"HSE06": ["1.51: up, empty, 80% on Ir, 13% on N, 7% on B", "5.19 (×2): up, empty, 46% on B, 27% on Ir, 27% on N", "5.57: up, empty, 64% on B, 30% on N, 6% on Ir", "2.34: down, empty, 79% on Ir, 13% on N, 8% on B", "2.40 (×2): down, empty, 80% on Ir, 13% on N, 7% on B", "5.34 (×2): down, empty, 51% on B, 27% on N, 21% on Ir", "5.62: down, empty, 65% on B, 30% on N, 5% on Ir"], "r²SCAN+rVV10 with spin–orbit coupling": ["0.85: empty", "1.11: empty", "1.25: empty", "1.54: empty", "4.14: empty", "4.36: empty", "4.62: empty", "4.76: empty", "4.81: empty", "4.84: empty", "5.00 (×2): empty", "5.07 (×2): empty", "5.16: empty"]}, "charge_correction_eV": 0.95, "nearest_atoms": ["Ir 0.00 0.00 1.88", "N -1.26 0.72 0.08", "N -0.01 -1.45 0.08", "N 1.24 0.72 0.07", "B -0.01 1.48 0.03", "B 1.28 -0.75 0.03", "B -1.29 -0.75 0.04"], "next_states_found": [{"higher_by_eV": {"HSE06": 0.27}, "net_spin_μB": 2, "structure": "One Ir lies 2.22 Å from the sheet's middle plane, in line with a site of N along the normal, with 1 N at 2.06 Å and 2 B at 2.60 and 2.70 Å. The sheet bends by 0.2 Å across the cell."}]}, {"charge": 0, "method": "HSE06", "net_spin_μB": 1, "structure": "One Ir lies 2.10 Å from the sheet's middle plane, in line with a site of N along the normal, with 1 N at 2.04 Å and 3 B at 2.50 (×2) and 2.53 Å. The sheet bends by 0.2 Å across the cell.", "largest_moments_μB": ["Ir 0.99"], "Bader_charges_e": ["Ir -0.03"], "one_electron_levels_in_the_gap_eV": {"HSE06": ["0.40 (×2): up, filled, 77% on Ir, 16% on N, 6% on B", "0.54: up, filled, 89% on Ir, 7% on N", "0.70: up, filled, 72% on Ir, 18% on N, 10% on B", "3.75: up, empty, 83% on Ir, 10% on N, 7% on B", "0.77: down, filled, 78% on Ir, 16% on N, 7% on B", "0.80: down, filled, 79% on Ir, 14% on N, 7% on B", "0.83: down, filled, 91% on Ir, 5% on N", "1.36: down, filled, 76% on Ir, 13% on N, 11% on B", "3.69: down, empty, 89% on Ir, 6% on B, 5% on N", "3.89: down, empty, 84% on Ir, 10% on N, 7% on B"], "r²SCAN+rVV10 with spin–orbit coupling": ["0.15: filled", "0.51: filled", "0.81: filled", "0.97: filled", "1.04: filled", "1.31: filled", "3.13: empty", "3.20: empty", "3.44: empty", "5.10: empty"]}, "nearest_atoms": ["Ir 0.00 0.00 2.31", "N 0.01 -0.01 0.28", "B -1.27 0.73 0.28", "B 1.28 0.73 0.28", "B 0.00 -1.48 0.26"], "next_states_found": [{"higher_by_eV": {"HSE06": 0.14}, "net_spin_μB": 3, "structure": "One Ir lies 2.01 Å from the sheet's middle plane, in a hollow, with 3 B at 2.46 Å and 3 N at 2.49 Å."}, {"higher_by_eV": {"HSE06": 0.22}, "net_spin_μB": 3, "structure": "One Ir lies 2.29 Å from the sheet's middle plane, in line with a site of B along the normal, with 1 B at 2.22 Å."}]}, {"charge": -1, "method": "HSE06", "net_spin_μB": 0, "structure": "One Ir lies 1.82 Å from the sheet's middle plane, in line with a site of N along the normal, with 1 N at 1.99 Å and 3 B at 2.20 Å. The sheet bends by 0.3 Å across the cell.", "Bader_charges_e": ["Ir -0.47"], "one_electron_levels_in_the_gap_eV": {"HSE06": ["0.41: filled, 86% on N, 14% on B", "1.93 (×2): filled, 60% on Ir, 26% on N, 15% on B", "2.27: filled, 64% on Ir, 19% on B, 16% on N", "2.49 (×2): filled, 85% on Ir, 8% on B, 7% on N", "4.84: empty, 83% on Ir, 10% on N, 6% on B"], "r²SCAN+rVV10 with spin–orbit coupling": ["0.40 (×2): filled", "1.49 (×2): filled", "1.64 (×2): filled", "2.10 (×2): filled", "2.44 (×2): filled", "2.83 (×2): filled", "3.94 (×2): empty"]}, "charge_correction_eV": 0.9, "nearest_atoms": ["Ir 0.00 0.00 2.09", "N 0.00 0.00 0.09", "B 0.00 -1.44 0.43", "B 1.25 0.72 0.42", "B -1.25 0.72 0.42"], "next_states_found": [{"higher_by_eV": {"HSE06": 0.45}, "net_spin_μB": 2, "structure": "One Ir lies 2.01 Å from the sheet's middle plane, in line with a site of N along the normal, with 1 N at 2.20 Å and 3 B at 2.22 and 2.45 (×2) Å. The sheet bends by 0.2 Å across the cell."}]}], "lowest_neutral_shapes_of_the_search": [{"method": "r²SCAN+rVV10, roughly, in the small cell", "above_the_lowest_eV": 0.0, "net_spin_μB": 3, "structure": "One Ir lies 1.94 Å from the sheet's middle plane, in a hollow, with 3 B at 2.40 and 2.42 (×2) Å and 3 N at 2.46 Å."}, {"method": "r²SCAN+rVV10, roughly, in the small cell", "above_the_lowest_eV": 0.03, "net_spin_μB": 1, "structure": "One Ir lies 2.06 Å from the sheet's middle plane, in line with a site of N along the normal, with 1 N at 2.03 Å and 3 B at 2.43 and 2.51 (×2) Å."}, {"method": "r²SCAN+rVV10, roughly, in the small cell", "above_the_lowest_eV": 0.17, "net_spin_μB": 3, "structure": "One Ir lies 2.20 Å from the sheet's middle plane, in line with a site of B along the normal, with 1 B at 2.17 Å."}, {"method": "r²SCAN+rVV10, roughly, in the small cell", "above_the_lowest_eV": 0.31, "net_spin_μB": 3, "structure": "One Ir lies 2.40 Å from the sheet's middle plane, in line with a site of N along the normal, with 1 N at 2.33 Å."}], "run_times": ["r²SCAN+rVV10 single point in our DFT code (50 atoms): 9 s on 4 vCPUs (AMD EPYC).", "r²SCAN+rVV10 rough relaxations of the search, up to eight in turn, in our DFT code, 20 runs (51 atoms): 56 to 3,098 s each on 4 vCPUs (AMD EPYC 9755).", "relaxations with a learned potential, and not DFT (51 atoms): 5 s on one shared H100.", "r²SCAN+rVV10 single point in our DFT code, 5 runs (162 to 163 atoms): 28 to 171 s each on 16 vCPUs (AMD EPYC, AMD EPYC 9755).", "r²SCAN+rVV10 relaxation in our DFT code, 15 runs (163 atoms): 105 to 2,452 s each on 16 vCPUs (AMD EPYC 9755, Intel Xeon 6975P-C).", "HSE06 single point in our DFT code (162 atoms): 16 s on one H200.", "HSE06 relaxation in our DFT code, 13 runs (163 atoms): 16 to 40 s each on one H100.", "HSE06 search for a lower electronic state in our DFT code, 3 runs (163 atoms): 32 to 102 s each on one H100.", "r²SCAN+rVV10 search for a lower electronic state in our DFT code, 4 runs (163 atoms): 324 to 1,173 s each on 16 vCPUs (AMD EPYC 9755).", "screened hybrid single point in our DFT code (162 atoms): 33 s on one H200.", "screened hybrid single point with a search for a lower electronic state in our DFT code, 3 runs (163 atoms): 52 to 239 s each on one H100.", "rev-vdW-DF2 single point in our DFT code (162 atoms): 27 s on 16 vCPUs (AMD EPYC).", "rev-vdW-DF2 relaxation with a search for a lower electronic state in our DFT code, 3 runs (163 atoms): 242 to 398 s each on 16 vCPUs (AMD EPYC 9755).", "r²SCAN+rVV10 spin–orbit single point in our DFT code (162 atoms): 14 s on one H200.", "r²SCAN+rVV10 spin–orbit single point with a search for a lower electronic state in our DFT code, 3 runs (163 atoms): 25 to 35 s each on one H100."]}